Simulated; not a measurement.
{"formula": "CdZn3O4", "space_group": "Pmn2_1", "property": "elastic stiffness", "method": {"name": "r²SCAN, from the stresses under strains of about 1% with the atoms relaxed, at 0 K", "program": "dft", "known_error": "In our tests of r²SCAN on semiconductors and insulators without moments, the bulk modulus was typically 6% from the measured one (167 crystals), and the shear modulus 4%, mostly too high (57)."}, "notes": ["The constants are the independent ones, in Voigt's notation, with x along a and y in the plane of a and b.", "The first three moduli are a polycrystal's, as Hill's means of Reuss's and Voigt's bounds, and they give the sound speeds and the Debye temperature. The hydrostatic bulk modulus is a single crystal's, in the limit of zero pressure. The minimum conductivity is Cahill's estimate of what vibrations alone would carry in the same solid fully disordered, at high temperature, and isn't the crystal's.", "An elastically stable crystal can still have unstable vibrations.", "The remaining notes are on the crystal's structure and ground state.", "The gap of an oxide of Zn, Cd, In or tetravalent Sn in r²SCAN is often half the real one."], "caution": "The crystal's structure or ground state is in some doubt; see the notes after the results.", "values": {"bulk_modulus_GPa": 138, "shear_modulus_GPa": 33.3, "young_modulus_GPa": 92.3, "poisson_ratio": 0.39, "elastically_stable": true, "elastic_constants_GPa": {"C11": 185, "C12": 121, "C13": 109, "C22": 184, "C23": 109, "C33": 192, "C44": 31.0, "C55": 31.6, "C66": 31.1}, "density_g_per_cm3": 6.05, "hydrostatic_bulk_modulus_GPa": 138, "bulk_modulus_bounds_GPa": [138, 138], "shear_modulus_bounds_GPa": [33.0, 33.5], "universal_anisotropy_index": 0.08, "bulk_over_shear_modulus": 4.14, "young_moduli_along_x_y_z_GPa": [94.0, 93.8, 114], "linear_compressibilities_along_x_y_z_per_TPa": [2.35, 2.42, 2.5], "longitudinal_sound_speed_km_per_s": 5.49, "transverse_sound_speed_km_per_s": 2.35, "mean_sound_speed_km_per_s": 2.65, "debye_temperature_K": 337, "minimum_lattice_thermal_conductivity_W_per_m_K": 1.0}, "structure": {"cell": {"a": 6.657, "b": 5.757, "c": 5.338}, "sites": [["Cd", "2a", 0, 0.1637, 0], ["Zn", "2a", 0, 0.8226, 0.4986], ["Zn", "4b", 0.2486, 0.3361, 0.5005], ["O", "2a", 0, 0.1585, 0.583], ["O", "2a", 0, 0.8025, 0.129], ["O", "4b", 0.2325, 0.6545, 0.6319]], "relaxed_in": "r²SCAN", "starting_structure": "a calculated one from the Alexandria database"}, "ground_state": {"method": "r²SCAN", "program": "dft", "energy_above_hull_meV_per_atom": 25, "magnetic_order": "none"}, "notes_on_the_results": {"notes": ["The remaining notes are on the crystal's structure and ground state.", "Learned potentials relaxed some other structures of this formula and put them higher, and DFT didn't calculate them, so one may still be lower."]}, "run_times": {"this_property": ["r²SCAN relaxation in a fixed cell for the elastic constants, 7 runs (16 atoms, 280 k-points): from 21 s (2 steps) to 38 s (4 steps) on 16 vCPUs (AMD EPYC), summing to 3.8 min."]}}